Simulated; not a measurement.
{"step": "tmm* → CH2C(CH)CH2* + H*", "abbreviations": {"tmm": "trimethylenemethane, C4H6"}, "face": "RuAl(110)", "about": "Part of a network of reactions for the thermal atomic layer deposition of RuAl on itself. The slab was cut from the crystal at rev-vdW-DF2's lattice (a = 2.993 Å), and is 6.3 Å thick, with its lowest 50% of atoms held and Al and Ru outermost. In rev-vdW-DF2 its surface energy is 42% above that of the lowest face that was tried, (100), at chemical potentials midway between those of the film's equilibria with its two neighbouring solids. In rev-vdW-DF2's tests of this slab with Cl, CO and an adatom, a finer k-mesh than the energies' moved an energy of adsorption by up to 0.007 eV (0.4%), a wider cell (where the site was the same) by 0.01 eV (0.6%), and more held layers by 0.05 eV (2.7%), where the percentages are of those energies' mean size. The clean slab has no moment in rev-vdW-DF2, but r²SCAN+rVV10 has a magnetic state that is 1 meV an atom lower, which isn't used.", "method": "Plane-wave PAW DFT in our DFT code. rev-vdW-DF2 made the structures and vibrations, from starts that learned potentials proposed, and r²SCAN+rVV10, optB88-vdW and RPBE are single points on those structures. optB88-vdW is close kin to rev-vdW-DF2, so their agreement shows little, and RPBE has no dispersion, so it binds large fragments too weakly. A star marks what is adsorbed. Each fragment is alone in its cell on a clean face, where a film that grows is crowded and rough. Energies are electronic, with no zero-point energy unless they say so. The slab is Al32Ru32, with its lowest 32 atoms held, in a cell of 1.01 nm² by 22.5 Å, with a dipole correction. Its k-mesh is 2×2 shifted for structures and 3×3 for energies, which are extrapolated from a Gaussian smearing of 0.2 eV. Each energy had a search for lower electronic states. rev-vdW-DF2's also tested for a magnet, and the other methods have spin only where it found one. Wavenumbers are with the slab held still, so by the reduced mass the stretch of a bond to one of its atoms is too low, by up to about half where that atom is much the lighter. Reactants and products are each at their lowest found, and apart, from runs that aren't among those timed here. Atoms count as bonded within 1.22 times the sum of their covalent radii plus 0.1 Å, and hollows of different stacking aren't told apart.", "search": "The learned potential PET-MAD began 18 scans and 40 guesses with the bonds half made, and refined the lowest, which it also tried at 24 other places. Another learned potential climbed from 32 copies of the lowest tops. DFT tried 2 of the lowest paths, and a lower one may exist. Moves between sites and conformers are taken to be faster than the step. One calculator jumped between all these structures, which is the likely cause of any warning on its trajectory's energy.", "known_errors": ["Against 15 barriers of small molecules on Ru, Rh, Ir and NiAl, derived from measurements (three are those of functionals that match molecular beams, one of them RPBE), the mean absolute error was 0.41 eV (46% of the mean size) in rev-vdW-DF2, 0.50 (55%) in r²SCAN+rVV10, 0.35 (39%) in optB88-vdW and 0.16 (18%) in RPBE. On average rev-vdW-DF2 put the 7 from the gas 0.56 eV (77%) too low, the 5 splittings on the surface 0.29 eV (31%) too low and the 3 recombinations 0.28 eV (22%) too high. In rev-vdW-DF2, 29 differences between them of over 0.2 eV (0.87 on average) were 58% off, and 86% had the right sign. So rev-vdW-DF2 missed our pass mark (0.2 eV and 25%, with differences under 50% off and 85% right in sign). RPBE met it. Trends between faces are barely tested. No measured case had a halogen, a precursor or a large ligand, or was on Mo or a silicide.", "A random 162 steps were searched again on PET-MAD alone, about three times as hard and from another seed. In rev-vdW-DF2 its top was over 0.1 eV lower (about 14% of a typical barrier) in 24, and that much higher in 11. Only 10 of the lower ones were converged saddles that lead to the products, and those were at most 0.5 eV lower.", "As a test of the program alone, VASP made r²SCAN+rVV10 single points on the same structures for 1099 steps of smaller fragments without spin. Its barriers differed from our DFT code's by a mean 0.004 eV (0.6% of their mean size), and by at most 0.03."], "outcome": "The top is a saddle that was converged on DFT's forces, with a negative curvature along its mode. DFT relaxations from its two sides gave the structures before and after it. Those could stop at 0.05 eV/Å, so either may be a shelf and no true minimum.", "top_above_the_reactants_eV": {"rev-vdW-DF2": 0.51, "r²SCAN+rVV10": 0.42, "optB88-vdW": 0.61, "RPBE": 0.62, "range": "0.20 eV, 37% of their mean size (0.19 eV without RPBE)"}, "reaction_energy_eV": {"rev-vdW-DF2": 0.0, "r²SCAN+rVV10": -0.18, "optB88-vdW": 0.09, "RPBE": 0.11, "range": "0.29 eV, of values near zero (0.27 eV without RPBE)", "signs": "differ"}, "rates": {"about": "By transition-state theory, at kT/h over the highest in free energy of the top and the two sides, with no tunnelling, diffusion or count of equivalent paths. Where two fragments meet, a constant is per site, and is to be multiplied by both coverages. The adsorbate's atoms vibrate harmonically on a rigid slab, with imaginary modes and those under 50 cm⁻¹ raised to that, which understates the entropy of what is loosely bound.", "°C": [200, 300, 400], "forward": {"rev-vdW-DF2_zero_point_change_to_the_top_eV": -0.18, "rev-vdW-DF2_prefactor_over_the_top_at_300_°C_per_s": "4.3e+12", "log10_rate_constant_per_s": {"rev-vdW-DF2": [9.1, 9.7, 10.2], "r²SCAN+rVV10": [10.1, 10.6, 10.9], "optB88-vdW": [8.0, 8.9, 9.5], "RPBE": [7.9, 8.8, 9.4], "range": [2.2, 1.8, 1.5], "range_without_RPBE": [2.1, 1.7, 1.4]}}, "backward": {"rev-vdW-DF2_zero_point_change_to_the_top_eV": 0.0, "rev-vdW-DF2_prefactor_over_the_top_at_300_°C_per_s": "8.3e+12", "log10_rate_constant_per_s": {"rev-vdW-DF2": [7.4, 8.4, 9.1], "r²SCAN+rVV10": [6.6, 7.7, 8.5], "optB88-vdW": [7.4, 8.4, 9.1], "RPBE": [7.5, 8.5, 9.2], "range": [0.9, 0.8, 0.7], "range_without_RPBE": [0.8, 0.7, 0.6]}}}, "in_rev-vdW-DF2": {"apart": {"tmm*": "C to 1 Ru (×4)", "CH2C(CH)CH2*": "C to 2 Ru; C to 1 Al and 1 Ru (×2); C to 1 Ru", "H*": "H to 2 Ru"}, "along_the_path": {"before": {"eV_against_the_top_on_the_structures_mesh": -0.26, "parting_C1–H2_Å": 1.16, "bonded": "C to 2 Ru; H to 1 Ru; C to 1 Al and 1 Ru (×2); C to 1 Ru"}, "top": {"eV_against_the_top_on_the_structures_mesh": 0.0, "parting_C1–H2_Å": 1.59, "bonded": "C to 2 Ru; H to 1 Ru; C to 1 Al and 1 Ru (×2); C to 1 Ru"}, "after": {"eV_against_the_top_on_the_structures_mesh": -0.54, "parting_C1–H2_Å": 2.91, "bonded": "C to 2 Ru; H to 2 Ru; C to 1 Al and 1 Ru (×2); C to 1 Ru"}}, "at_the_top": {"bonds_to_the_slab_Å": {"C1–Ru(s)": [2.07, 2.18], "H2–Ru(s)": [1.68], "C4–Ru(s)": [2.23], "C4–Al(s)": [2.49], "C5–Ru(s)": [2.25], "C8–Al(s)": [2.11], "C8–Ru(s)": [2.52]}, "own_bonds_Å": {"C1–C4": 1.46, "C4–C5": 1.43, "C4–C8": 1.51}, "bader_charge_e": -0.97, "bader_charges_e": {"C1": -0.29, "C4": -0.1, "C5": -0.17, "C8": -0.52}, "work_function_eV": {"clean": 4.91, "with_it": 4.36}, "d_band_centre_of_the_bonded_atoms_when_clean_eV": -0.83, "largest_move_of_a_slab_atom_Å": 0.29, "wavenumbers_cm-1": "807i 138 175 221 322 357 399 410 483 505 561 590 695 778 849 884 955 961 1016 1127 1254 1285 1337 1429 1773 2879 2965 2983 3006 3086", "structure_Å": "C1 0.00 0.00 1.72; H2 -1.26 -0.97 1.69; H3 0.67 -0.45 2.47; C4 -0.36 1.39 1.99; C5 0.79 2.19 2.29; H6 1.62 1.74 2.84; H7 0.65 3.26 2.50; C8 -1.74 1.98 1.81; H9 -2.51 1.38 2.31; H10 -1.78 3.01 2.21; Ru(s) 1.03 1.25 0.26; Ru(s) -0.66 -1.16 0.14; Al(s) -1.60 1.24 -0.17; Ru(s) -2.41 3.64 0.05"}}, "run_times": ["a search for a fragment's poses with the learned potential PET-MAD (74 atoms): 320 s on 16 vCPUs (AMD EPYC).", "a search for a step's saddles with the learned potential PET-MAD (74 atoms): 738 s on 16 vCPUs (AMD EPYC).", "rev-vdW-DF2 search for a saddle and its ends in our DFT code, with the learned potential PET-MAD choosing the steps (74 atoms): 551 s on 16 vCPUs (Intel Xeon).", "rev-vdW-DF2 relaxation of a slab in our DFT code (64 atoms): 22 s on 16 vCPUs (AMD EPYC).", "rev-vdW-DF2 single point on a slab in our DFT code, with a search for lower electronic states, 3 runs (64 to 74 atoms): 40 to 566 s each on 16 vCPUs (AMD EPYC, Intel Xeon).", "r²SCAN+rVV10 single point on a slab in our DFT code, with a search for lower electronic states, 2 runs (64 to 74 atoms): 60 to 96 s each on 16 vCPUs (AMD EPYC).", "optB88-vdW single point on a slab in our DFT code, with a search for lower electronic states, 2 runs (64 to 74 atoms): 61 to 70 s each on 16 vCPUs (Intel Xeon).", "RPBE single point on a slab in our DFT code, with a search for lower electronic states, 2 runs (64 to 74 atoms): 22 to 46 s each on 16 vCPUs (Intel Xeon).", "searches for saddles and their ends with a learned potential, and not DFT (74 atoms): 5 s on one shared H100.", "rev-vdW-DF2 force constants of an adsorbate by finite differences in our DFT code, 2 runs (74 atoms): 297 to 441 s each on 16 vCPUs (AMD EPYC, Intel Xeon)."]}